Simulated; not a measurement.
{"formula": "NiBSe3", "space_group": "C2/m", "property": "orbital make-up of the electronic states", "method": {"name": "r²SCAN+rVV10, with Löwdin's projections of the states", "program": "our DFT code", "known_error": "In our tests on 61 crystals, our DFT code and VASP agreed within 0.05 eV on a centre and 1 point on a share nine times in ten, but another choice of orbitals often changes a share by 10 to 60% of itself, and typically moves a centre by 0.1 eV, or by 0.3 for an early metal's d and 0.7 for a metal's p."}, "notes": ["Our DFT code projects the states on free atoms' orbitals, made orthogonal by Löwdin's method, and our own script averages over energy, so counts and shares are approximate.", "A shell's centre is the mean energy of the middle 80% of its filled states, over all its element's atoms, and its marks are the means around their 10% and 90% points. Its count includes its share of the bonds, so a formally empty shell has one too.", "Energies are from the valence-band top, and states are counted down to −12 eV, or −17 for B 2p and Se 4p. A shell may have gaps between its marks, so its centre is a mean and needn't be a level. Weight in a distant band can pull a mark far out, and the centre too.", "The shares of the highest filled and the lowest empty state are means over any states that are degenerate with them. Those within 0.3 eV can differ, since a flatter band nearby can outweigh that state.", "The rest of the states lies in shells that aren't named, such as most elements' outer s, or in no orbital, as between the atoms. Most metals' empty p shells aren't projected on, so their neighbours' counts and shares take in part of that weight.", "These states are calculated without spin–orbit coupling, which would split Se 4p."], "caution": "The crystal's structure or ground state is in some doubt; see the notes after the results.", "structure": {"cell": {"a": 5.802, "b": 10.04, "c": 6.479, "beta": 107.37}, "sites": [["Ni", "4g", 0, 0.1666, 0], ["B", "4i", 0.4543, 0, 0.8637], ["Se", "4i", 0.2383, 0, 0.2329], ["Se", "8j", 0.2473, 0.3298, 0.2311]], "relaxed_in": "r²SCAN+rVV10", "starting_structure": "a calculated one, made by putting other elements into a structure from the Materials Project or the Crystallography Open Database and relaxing it with the learned potential PET-OMat"}, "values": {"filled_shells": {"Ni 3d": {"electrons_per_atom": 8.6, "centre_eV": -2.87, "lower_mark_eV": -4.3, "upper_mark_eV": -1.7}, "B 2p": {"electrons_per_atom": 2.4, "centre_eV": null, "lower_mark_eV": null, "upper_mark_eV": -1.1}, "Se 4p": {"electrons_per_atom": 4.2, "centre_eV": -3.46, "lower_mark_eV": -6.5, "upper_mark_eV": -1.0}}, "shares_within_0.3_eV_of_the_valence_band_top_percent": {"Se 4p": 85, "B 2p": 5, "Ni 3d": 5, "the rest": 5}, "shares_within_0.3_eV_of_the_conduction_band_bottom_percent": {"Se 4p": 54, "Ni 3d": 36, "B 2p": 4, "the rest": 6}, "shares_of_the_highest_filled_state_percent": {"Se 4p": 88, "B 2p": 5, "Ni 3d": 3, "the rest": 5}, "shares_of_the_lowest_empty_state_percent": {"Se 4p": 46, "Ni 3d": 40, "B 2p": 5, "the rest": 8}}, "ground_state": {"method": "r²SCAN+rVV10", "program": "our DFT code", "energy_above_hull_meV_per_atom": 27, "magnetic_order": "none"}, "notes_on_the_results": {"notes": ["Part of B 2p lies far down, among the s bands, which pull its lower mark down to −13.8 eV, and can pull its centre too, which comes out at −5.66 eV, so neither is given as a value.", "The remaining notes are on the crystal's structure and ground state.", "In r²SCAN+rVV10, a gap as narrow as this crystal's is often half the real one, or less."]}, "run_times": {"this_property": ["Our DFT code, r²SCAN+rVV10 single point with density of states (10 atoms, 180 k-points, 1,296-point k-mesh for the density of states): 30 s on 16 vCPUs (AMD EPYC)."]}}